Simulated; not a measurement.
{"material": "amorphous SiO₂/largely crystalline HfO₂ with an oxide layer of 50% Li and 50% Sn, at 3.6×10¹⁴ cations/cm²", "family": "thinner and thicker dipole layers between amorphous silica and largely crystalline hafnia", "design": {"dopant": "Sn", "codopant": "Li", "share": 50, "cations": 4}, "added_cations_1e14_per_cm2": {"Li": 1.81, "Sn": 1.81}, "method": "Learned potentials made this structure. NEP89 quenched the two films, and PET-MAD relaxed them, and then, with every mass set to 25 u, melted the middle of the stack at 5000 K, held it at 3200 K for 4.5 ps, cooled it to 1400 K in 9 ps and then to 100 K, and relaxed it. r²SCAN at 500 eV (PAW, Γ point, dipole correction) then relaxed it for up to 12 steps, towards 0.12 eV/Å. Atoms tagged 0 stayed where the potentials put them, and those tagged 2 moved as one body. The undoped stacks' and crystalline oxides' values were calculated beforehand in the DFT code, with the same PAW files. A threshold shift is the vacuum step of a blank, which is the same stack with a layer of HfO₂, less this stack's. The blank's layer has as many cations as this one. What HSE06 adds to the blank is taken from a blank with eight. No cell was tested for whether bonds still join the silica to the hafnia.", "check_against_measurements": "At this dose the method failed its check. With La, Al and Y, mean shifts from the blank were 0.165 V off, where predicting no shift gives 0.166, though the three came out in the measured order. From the stack with no layer, which wasn't the check's zero, they were 0.05 V off. The measured values were interpolated or scaled from other doses, and the other elements and quantities are unchecked at this one. No measured shift was compared for Li. No measured shift was compared for Sn.", "limits": "There is no silicon channel, gate metal or fixed charge, and the layer was put at the interface by hand. The potentials have no explicit long-range electrostatics. PET-MAD's energies favour large dipoles more than r²SCAN's do, so it probably exaggerates differences between layers. The slab's free faces can set its gap. The melt's height is fixed by an assumed volume for each oxide, which the added thickness mostly repeats.", "note": "This is one small glass. Its step scatters from glass to glass by 0.6 to 1.2 V, depending on the layer, so only the mean of many is a prediction. A state's shares are as the DFT code divides it among the atoms, and another division would give other shares.", "zero_of_the_shifts": "The blank only adds HfO₂ to HfO₂, which should shift nothing, yet its vacuum step lies 0.21 ± 0.05 V from that of the stack with no layer, for an unknown cause. So the zero of these shifts is unsure by about that much, and those from the blank were mostly more negative than the measured ones.", "threshold_shift_of_all_cells_V": {"mean": -0.306, "standard_error": 0.077, "cells": 124, "mean_from_the_stack_with_no_layer": -0.094}, "r2SCAN": {"vacuum_step_hafnia_less_silica_eV": -1.677, "slab_gap_eV": 3.326, "highest_filled_state_shares": {"O": 0.93, "Si": 0.05, "Hf": 0.0, "Sn": 0.0, "Li": 0.01}, "lowest_empty_state_shares": {"O": 0.56, "Si": 0.06, "Hf": 0.01, "Sn": 0.35, "Li": 0.01}, "threshold_shift_V": 1.017, "largest_force_left_eV_per_angstrom": 0.115, "dopants": {"Li": {"effective_coordination_number": 2.79, "oxygen_bond_angstrom": 1.938, "share_of_its_oxygens_on_Si": 0.67, "share_of_its_oxygens_on_Hf": 0.67}, "Sn": {"effective_coordination_number": 4.37, "oxygen_bond_angstrom": 1.982, "share_of_its_oxygens_on_Si": 0.75, "share_of_its_oxygens_on_Hf": 0.25}}, "Si_O_Si_bridges": 40, "oxygens_on_one_Si": 16, "O_O_bonds": 0}, "structure_from_the_learned_potentials": {"cell_angstrom": [10.5, 10.5, 27.0], "elements": "O O Si O O Si O O O O Si Si O Si O O Si Si Si O Si O O O Si Si O O O O Si Si O O O O Si O O O O O Si O Si Si O Si O O O O Si O O O O O O O O Si O Si Si Si O O Si O O O O O Hf O O O O O O Hf Hf Hf Hf O Hf Hf O O O O O O O Hf O Hf O O O O O O Hf O Hf Hf O O Hf O Hf O O O O O Hf Hf Hf O O Hf O O O Hf O O O Hf Hf O O Hf O O O O Hf Hf O O O O Sn Li Li Sn O O O", "tags": "100111001101111001110010100101000110100000010100001100010110011111110101211221212111122111112222212112211222112221221111111122221112212212112222111111111", "positions_angstrom": [[7.143, 9.41, 14.003], [4.109, 6.675, 7.245], [1.584, 4.051, 7.768], [1.765, 9.828, 17.301], [5.972, 7.252, 14.649], [2.484, 5.771, 10.37], [2.352, 7.379, 5.491], [8.678, 5.124, 7.385], [5.771, 0.394, 11.947], [8.687, 3.632, 9.463], [1.629, 8.667, 6.212], [9.576, 5.0, 13.154], [8.953, 8.156, 12.343], [1.501, 8.677, 9.411], [6.15, 8.136, 11.676], [1.655, 8.47, 7.838], [7.398, 9.168, 8.301], [2.343, 1.379, 14.348], [5.176, 9.415, 11.61], [0.932, 2.023, 14.765], [3.836, 0.393, 6.07], [2.869, 3.189, 7.3], [3.707, 8.468, 15.528], [0.127, 3.354, 7.604], [1.973, 6.066, 13.42], [7.943, 5.652, 6.021], [7.91, 9.407, 5.201], [0.039, 8.928, 9.982], [6.96, 10.434, 7.381], [2.224, 10.134, 9.627], [5.672, 6.67, 7.664], [6.789, 10.482, 5.76], [5.194, 10.15, 5.52], [3.69, 1.522, 10.301], [1.951, 7.721, 13.539], [5.534, 3.272, 6.426], [8.314, 10.369, 14.613], [0.074, 8.82, 5.724], [6.182, 8.06, 8.36], [6.534, 6.389, 6.333], [7.602, 4.289, 5.148], [2.514, 9.981, 5.818], [3.943, 3.288, 6.07], [4.636, 9.595, 10.052], [9.007, 8.393, 5.927], [2.985, 8.854, 14.04], [3.984, 0.674, 7.675], [2.973, 6.073, 6.239], [8.116, 2.613, 7.051], [3.692, 1.853, 5.316], [9.728, 3.377, 13.368], [1.884, 4.606, 9.349], [9.042, 3.619, 7.899], [3.614, 4.779, 5.416], [7.008, 1.477, 5.116], [4.123, 5.775, 10.474], [8.846, 6.849, 5.374], [2.124, 7.318, 10.022], [6.978, 5.342, 10.906], [8.65, 8.45, 7.525], [5.913, 5.393, 8.632], [3.726, 0.264, 9.309], [7.851, 2.924, 11.758], [8.213, 4.268, 10.872], [8.928, 2.118, 12.689], [5.517, 4.996, 10.173], [9.474, 5.078, 11.522], [5.307, 3.497, 10.684], [7.038, 2.917, 5.885], [7.772, 9.759, 9.742], [1.665, 5.462, 6.99], [9.703, 0.966, 11.78], [0.54, 5.976, 21.878], [0.368, 5.676, 13.995], [3.14, 4.13, 17.644], [8.181, 7.718, 19.869], [5.46, 0.722, 20.064], [1.363, 4.597, 16.725], [8.225, 2.466, 21.824], [4.064, 9.456, 18.3], [0.535, 2.476, 21.883], [5.779, 9.11, 15.625], [2.962, 7.943, 17.597], [10.403, 5.932, 16.27], [4.819, 2.11, 12.029], [0.533, 9.479, 21.884], [6.933, 4.217, 21.451], [7.9, 7.446, 17.814], [9.183, 9.394, 18.172], [9.972, 0.822, 16.703], [1.895, 5.538, 11.873], [3.267, 1.827, 15.623], [8.181, 4.215, 19.866], [8.225, 9.463, 21.83], [5.46, 4.222, 20.061], [1.683, 7.728, 21.455], [0.21, 0.724, 20.067], [3.24, 0.75, 17.609], [2.931, 7.733, 19.868], [4.288, 2.441, 18.234], [5.497, 2.56, 13.891], [8.181, 0.714, 19.871], [5.46, 7.725, 20.063], [9.371, 2.58, 18.278], [5.308, 2.382, 15.804], [0.208, 7.727, 20.068], [4.345, 2.473, 20.35], [6.931, 7.718, 21.454], [7.026, 2.485, 17.128], [6.886, 5.759, 17.673], [1.681, 0.727, 21.458], [8.23, 5.962, 21.824], [9.596, 2.472, 20.353], [4.597, 4.161, 16.302], [5.784, 2.47, 21.878], [2.976, 9.478, 21.829], [8.256, 1.323, 13.92], [9.309, 4.174, 16.172], [8.007, 4.183, 17.749], [10.464, 9.278, 16.52], [0.322, 2.689, 16.522], [2.171, 10.23, 14.349], [9.763, 9.704, 14.69], [8.284, 0.882, 17.746], [2.932, 4.225, 19.865], [2.981, 5.977, 21.819], [2.978, 2.48, 21.827], [9.598, 5.971, 20.352], [1.167, 7.467, 16.75], [9.132, 7.573, 16.212], [3.661, 6.092, 18.094], [9.594, 9.474, 20.356], [6.93, 0.717, 21.456], [6.337, 8.472, 17.329], [5.788, 5.971, 21.875], [4.348, 5.974, 20.347], [9.484, 5.877, 18.183], [0.21, 4.222, 20.067], [8.273, 5.746, 13.757], [5.0, 0.394, 16.373], [1.686, 4.225, 21.453], [4.344, 9.474, 20.354], [5.783, 9.47, 21.882], [2.931, 0.731, 19.872], [2.929, 1.784, 12.884], [7.565, 10.491, 16.071], [7.289, 7.448, 13.18], [2.025, 1.224, 11.19], [4.73, 5.708, 15.048], [9.144, 9.627, 11.112], [3.087, 5.47, 14.314], [1.806, 2.317, 17.761], [4.07, 9.173, 12.866]]}, "structure_after_r2SCAN": {"cell_angstrom": [10.5, 10.5, 27.0], "elements": "O O Si O O Si O O O O Si Si O Si O O Si Si Si O Si O O O Si Si O O O O Si Si O O O O Si O O O O O Si O Si Si O Si O O O O Si O O O O O O O O Si O Si Si Si O O Si O O O O O Hf O O O O O O Hf Hf Hf Hf O Hf Hf O O O O O O O Hf O Hf O O O O O O Hf O Hf Hf O O Hf O Hf O O O O O Hf Hf Hf O O Hf O O O Hf O O O Hf Hf O O Hf O O O O Hf Hf O O O O Sn Li Li Sn O O O", "tags": "100111001101111001110010100101000110100000010100001100010110011111110101211221212111122111112222212112211222112221221111111122221112212212112222111111111", "positions_angstrom": [[7.251, 9.25, 13.702], [4.109, 6.675, 7.245], [1.584, 4.051, 7.768], [1.873, 9.63, 17.028], [6.018, 7.082, 14.36], [2.514, 5.741, 10.326], [2.352, 7.379, 5.491], [8.678, 5.124, 7.385], [5.879, 0.285, 11.774], [8.619, 3.573, 9.433], [1.629, 8.667, 6.212], [9.637, 4.875, 13.015], [9.014, 7.902, 12.108], [1.525, 8.651, 9.406], [6.196, 8.005, 11.44], [1.655, 8.47, 7.838], [7.398, 9.168, 8.301], [2.448, 1.258, 14.139], [5.267, 9.314, 11.439], [1.021, 1.878, 14.508], [3.836, 0.393, 6.07], [2.869, 3.189, 7.3], [3.801, 8.295, 15.289], [0.127, 3.354, 7.604], [2.017, 5.984, 13.308], [7.943, 5.652, 6.021], [7.91, 9.407, 5.201], [0.051, 8.879, 9.922], [6.96, 10.434, 7.381], [2.24, 10.11, 9.647], [5.672, 6.67, 7.664], [6.789, 10.482, 5.76], [5.194, 10.15, 5.52], [3.756, 1.486, 10.206], [2.008, 7.637, 13.337], [5.534, 3.272, 6.426], [8.399, 10.201, 14.362], [0.074, 8.82, 5.724], [6.182, 8.06, 8.36], [6.534, 6.389, 6.333], [7.602, 4.289, 5.148], [2.514, 9.981, 5.818], [3.943, 3.288, 6.07], [4.648, 9.519, 9.926], [9.007, 8.393, 5.927], [3.08, 8.734, 13.839], [3.984, 0.674, 7.675], [2.973, 6.073, 6.239], [8.116, 2.613, 7.051], [3.692, 1.853, 5.316], [9.842, 3.258, 13.189], [1.908, 4.584, 9.325], [9.042, 3.619, 7.899], [3.614, 4.779, 5.416], [7.008, 1.477, 5.116], [4.143, 5.737, 10.48], [8.846, 6.849, 5.374], [2.16, 7.293, 10.013], [6.983, 5.324, 10.943], [8.65, 8.45, 7.525], [5.913, 5.393, 8.632], [3.741, 0.21, 9.258], [7.845, 2.868, 11.725], [8.196, 4.212, 10.841], [8.963, 2.026, 12.576], [5.536, 4.982, 10.154], [9.516, 4.995, 11.395], [5.387, 3.453, 10.563], [7.038, 2.917, 5.885], [7.777, 9.768, 9.731], [1.665, 5.462, 6.99], [9.693, 0.872, 11.651], [0.669, 5.774, 21.561], [0.414, 5.584, 13.838], [3.264, 3.942, 17.335], [8.31, 7.515, 19.552], [5.589, 0.52, 19.748], [1.468, 4.404, 16.489], [8.354, 2.263, 21.507], [4.193, 9.26, 17.991], [0.664, 2.274, 21.566], [5.882, 8.937, 15.327], [3.09, 7.743, 17.3], [10.532, 5.755, 16.037], [4.944, 2.012, 11.864], [0.662, 9.277, 21.568], [7.062, 4.014, 21.134], [8.018, 7.265, 17.499], [9.328, 9.195, 17.868], [10.086, 0.624, 16.401], [1.921, 5.416, 11.795], [3.363, 1.724, 15.408], [8.31, 4.012, 19.549], [8.354, 9.26, 21.513], [5.589, 4.02, 19.744], [1.812, 7.525, 21.138], [0.339, 0.522, 19.75], [3.338, 0.546, 17.32], [3.059, 7.531, 19.552], [4.424, 2.233, 17.913], [5.618, 2.465, 13.699], [8.309, 0.511, 19.554], [5.589, 7.523, 19.746], [9.498, 2.387, 17.974], [5.429, 2.214, 15.59], [0.337, 7.524, 19.752], [4.474, 2.27, 20.033], [7.06, 7.515, 21.137], [7.163, 2.275, 16.844], [7.025, 5.573, 17.322], [1.81, 0.524, 21.142], [8.359, 5.759, 21.507], [9.725, 2.269, 20.036], [4.758, 4.008, 16.045], [5.913, 2.268, 21.561], [3.105, 9.276, 21.512], [8.308, 1.219, 13.811], [9.432, 3.994, 15.894], [8.12, 3.992, 17.44], [10.59, 9.094, 16.192], [0.438, 2.512, 16.281], [2.278, 10.112, 14.164], [9.858, 9.552, 14.365], [8.42, 0.677, 17.451], [3.06, 4.023, 19.548], [3.11, 5.775, 21.502], [3.107, 2.278, 21.51], [9.727, 5.769, 20.035], [1.294, 7.284, 16.467], [9.26, 7.401, 15.915], [3.791, 5.892, 17.801], [9.723, 9.272, 20.039], [7.058, 0.515, 21.139], [6.44, 8.257, 17.015], [5.916, 5.768, 21.558], [4.477, 5.771, 20.03], [9.59, 5.689, 17.903], [0.339, 4.019, 19.75], [8.314, 5.569, 13.62], [5.076, 0.194, 16.034], [1.814, 4.022, 21.136], [4.472, 9.272, 20.037], [5.912, 9.268, 21.565], [3.06, 0.529, 19.555], [3.056, 1.678, 12.705], [7.675, 10.238, 15.831], [7.33, 7.225, 12.897], [2.1, 1.203, 11.076], [4.852, 5.518, 14.781], [9.16, 9.517, 11.063], [3.096, 5.41, 14.258], [1.911, 2.116, 17.514], [4.189, 9.065, 12.708]]}, "run_times": ["melt and quench of 2 cells with the learned potential PET-MAD, 64 runs (153 atoms): 2,410 to 6,810 s each on 4 vCPUs (AMD EPYC, Intel Xeon).", "r²SCAN relaxation, 128 runs (153 atoms): 100 to 807 s each on 16 vCPUs (AMD EPYC, Intel Xeon).", "HSE06 single point, 4 runs (153 atoms): 536 to 932 s each on 16 vCPUs (AMD EPYC, Intel Xeon)."]}